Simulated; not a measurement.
{"conductor": "Ti (hcp)", "boundary": "(31-41) twin boundary", "disorientation_deg": 33, "series": ["The resistance of grain boundaries in Ti (hcp): twins by 180° about the boundary's normal", "The resistance of the (31-41) twin boundary in hcp conductors"], "method": "Landauer transmission at zero bias between two semi-infinite perfect crystals, from plane-wave PAW DFT in our DFT code, in r²SCAN, PBEsol and LDA, all on one structure. The junction's potential comes from a slab of 162 atoms, with about 15 Å or more of each crystal, k-points that span 38 Å or more, a Gaussian smearing of 0.1 eV and no search for lower electronic states. Each crystal's potential comes from a bulk run of its own. The plane waves fade out smoothly around 360 eV in r²SCAN, 330 eV in PBEsol and 360 eV in LDA. The conductance per area, G, is averaged over the electrons' energies at 300 K, with the atoms at rest, and is summed over 552 inequivalent k-points in r²SCAN, which the program refined. With G₁ and G₂ the perfect crystals' ballistic conductances, the specific resistance is 1/G − (1/G₁ + 1/G₂)/2, a formula that takes the arriving electrons' directions to be randomised. G is both spins' sum, as if they mixed freely in the crystals. 1 fΩ m² is 10⁻¹⁵ Ω m². In r²SCAN, PBEsol and LDA we left out the program's second self-consistent run, at 300 K and on refined k-points.", "structure_found_by": "The clean boundary is flat, ordered and at 0 K. 6,971 trials on interatomic potentials, ranked by the learned potential PET-MAD, proposed its forms. r²SCAN relaxed the best in a periodic bicrystal, whose boundaries are about 13 Å apart, and this is the lowest that ended soundly, or the simplest that ties with it. It was then set between two perfect crystals at r²SCAN's lattice, which were held at the offset of that bicrystal's grains, and r²SCAN relaxed the 26 Å between them again, in a slab with about 7 Å or more of each.", "tests": "On 15 ordered grain boundaries in 11 conductors, 25 Å of each crystal in the slab changed the resistance by at most 0.5%. Relaxing a region about 10 Å thicker around each of those boundaries changed its resistance by at most 2%. As a second code, SIESTA with TBtrans repeated 200 of our smaller ordered boundaries in PBEsol, on the same structures and by the same formula. Of those, 95 had a guest, and 183 were drawn at random. It gave no result on 2 more. Our DFT code's whole resistance differed from SIESTA's by a median 1.3%, and by at most 20%.", "lab_check": "This method missed its lab check. As a share of what measured polycrystals show for each boundary crossed, which is itself uncertain by up to twofold, the median resistance of clean coincidence boundaries was about 90% in Al, 20% in Cu and 20% in Ni. Against less certain measurements it was about 50% in Au and 80% in Mo. Aluminium's coherent twin resisted 9 times as much as in its one measurement, in each of two programs. Earlier studies by this method missed too, as real boundaries in bulk metals resisted more than the calculated ones.", "doubts": ["Some of these results are doubtful; see the notes after them."], "results": {"r²SCAN": {"specific_resistance_fOhm_m2": 3.37, "conductance_per_fOhm_m2": 0.199, "perfect_crystal's_ballistic_conductance_per_fOhm_m2": 0.603, "percent_of_channels_reflected": 67.0, "specific_resistance_by_spin_fOhm_m2": {"up": 6.85, "down": 6.63}, "program's_estimate_of_the_k_sum's_error_in_the_conductance_percent": 0.8}, "PBEsol": {"specific_resistance_fOhm_m2": 2.71, "conductance_per_fOhm_m2": 0.2326, "perfect_crystal's_ballistic_conductance_per_fOhm_m2": 0.629, "percent_of_channels_reflected": 63.0, "specific_resistance_by_spin_fOhm_m2": {"up": 5.42, "down": 5.42}, "program's_estimate_of_the_k_sum's_error_in_the_conductance_percent": 0.7}, "LDA": {"specific_resistance_fOhm_m2": 2.62, "conductance_per_fOhm_m2": 0.2384, "perfect_crystal's_ballistic_conductance_per_fOhm_m2": 0.635, "percent_of_channels_reflected": 62.5, "specific_resistance_by_spin_fOhm_m2": {"up": 5.23, "down": 5.23}, "program's_estimate_of_the_k_sum's_error_in_the_conductance_percent": 0.8}}, "range_across_methods_as_percent_of_their_mean": 25.7, "resistivity_that_one_such_boundary_across_a_line_every_10_nm_would_add_uOhm_cm": {"r²SCAN": 33.7, "PBEsol": 27.1, "LDA": 26.2}, "copper_calculated_likewise": {"boundary": "Σ5 (210)[001] symmetric tilt boundary", "specific_resistance_fOhm_m2": {"r²SCAN": 0.142, "PBEsol": 0.14, "LAK": 0.146}, "this_boundary's_over_that": {"r²SCAN": 24, "PBEsol": 19}}, "the_boundary": {"about": "In r²SCAN, for the clean boundary in the periodic bicrystal. A bond joins atoms within 3.52 Å. An atom is disturbed if its neighbours lie, as a root mean square, over a tenth of the shortest bond from their places in either grain. The grains are distorted even in their middles, so the bicrystal's two boundaries interact. ", "lattice_constants_A": [2.936, 2.936, 4.638], "energy_J_m2": 0.569, "excess_volume_A3_per_A2": 0.1, "repeat's_area_A2": 49.7, "the_boundary's_plane_is": "a glide plane", "disturbed_atoms_per_nm2": 48.3, "net_bonds_missing_per_nm2": -8.1, "shortest_distances_A": {"bicrystal": {"Ti–Ti": 2.55}, "bulk": {"Ti–Ti": 2.87}}}, "its_electrons": {"method": "r²SCAN", "percent_reflected_at_0.15_eV_below_the_Fermi_level_at_it_and_0.15_eV_above": [62, 67, 67], "least_and_most_moment_muB": {"Ti": [-0.38, 0.33]}}, "structure": {"repeat_in_the_plane_A": [[5.4893, 0.0, 0.0], [0.0058, 9.0467, 0.0]], "lower_crystal": {"fills_the_heights_below_A": 0.366, "vectors_A": [[5.4893, 0.0, 0.0], [0.0058, 9.0467, 0.0], [1.57, 2.3806, 0.6971]], "atoms_A": [["Ti", 2.938, 4.758, 6.931], ["Ti", 0.193, 4.52, 7.744]]}, "atoms_between_A": [["Ti", 5.284, 1.42, 0.647], ["Ti", 0.981, 7.849, 0.774], ["Ti", 1.365, 3.814, 1.35], ["Ti", 2.534, 1.196, 1.472], ["Ti", 2.94, 6.173, 2.055], ["Ti", 4.116, 3.553, 2.17], ["Ti", 4.505, 8.574, 2.731], ["Ti", 0.191, 5.958, 2.878], ["Ti", 0.586, 1.889, 3.457], ["Ti", 1.764, 8.32, 3.56], ["Ti", 2.143, 4.266, 4.118], ["Ti", 3.333, 1.655, 4.288], ["Ti", 3.715, 6.668, 4.845], ["Ti", 4.884, 4.051, 4.951], ["Ti", 5.281, -0.048, 5.519], ["Ti", 0.99, 6.378, 5.672], ["Ti", 1.343, 2.403, 6.21], ["Ti", 2.525, 8.829, 6.378], ["Ti", 2.959, 4.689, 6.943], ["Ti", 4.12, 2.059, 7.071], ["Ti", 4.493, 7.147, 7.571], ["Ti", 0.21, 4.547, 7.814], ["Ti", 0.585, 0.411, 8.382], ["Ti", 1.779, 6.855, 8.402], ["Ti", 2.074, 2.737, 8.92], ["Ti", 3.388, 0.165, 9.252], ["Ti", 3.659, 5.267, 9.687], ["Ti", 4.806, 2.65, 9.788], ["Ti", 5.312, 7.371, 10.325], ["Ti", 1.131, 4.607, 10.675], ["Ti", 1.321, 1.099, 10.98], ["Ti", 2.519, 7.417, 11.373], ["Ti", 4.346, 0.253, 11.988], ["Ti", 3.197, 2.93, 12.145], ["Ti", 4.566, 5.575, 12.203], ["Ti", 0.473, 3.004, 13.001], ["Ti", 2.024, 5.226, 13.15], ["Ti", 2.017, 0.719, 13.489], ["Ti", 0.495, 7.525, 13.609], ["Ti", 4.568, 1.044, 14.424], ["Ti", 3.218, 7.455, 14.466], ["Ti", 4.369, 4.781, 14.643], ["Ti", 2.531, 2.907, 15.237], ["Ti", 1.331, 5.64, 15.651], ["Ti", 1.137, 0.072, 15.946], ["Ti", 5.326, 2.844, 16.292], ["Ti", 4.812, 7.185, 16.839], ["Ti", 3.657, 0.758, 16.937], ["Ti", 3.402, 4.693, 17.366], ["Ti", 2.082, 7.264, 17.71], ["Ti", 1.784, 2.342, 18.226], ["Ti", 0.596, 4.941, 18.237], ["Ti", 0.216, 0.034, 18.806], ["Ti", 4.499, 2.631, 19.051], ["Ti", 4.133, 6.588, 19.552], ["Ti", 2.966, 0.173, 19.679], ["Ti", 2.531, 4.315, 20.244], ["Ti", 1.353, 6.936, 20.414], ["Ti", 0.995, 1.861, 20.951], ["Ti", 5.293, 4.481, 21.104], ["Ti", 4.896, 8.583, 21.673], ["Ti", 3.721, 2.153, 21.777], ["Ti", 3.347, 6.186, 22.334], ["Ti", 2.156, 8.796, 22.506], ["Ti", 1.771, 3.804, 23.063], ["Ti", 0.599, 6.42, 23.165], ["Ti", 0.197, 1.443, 23.744], ["Ti", 4.512, 4.058, 23.892], ["Ti", 4.13, 8.083, 24.453], ["Ti", 2.947, 1.657, 24.567], ["Ti", 2.546, 5.727, 25.15], ["Ti", 1.378, 8.345, 25.272], ["Ti", 0.989, 3.332, 25.849], ["Ti", 5.297, 5.95, 25.975]], "upper_crystal": {"fills_the_heights_above_A": 26.257, "vectors_A": [[-5.4893, 0.0, 0.0], [-0.0058, -9.0467, 0.0], [-1.57, -2.3806, 0.6971]], "atoms_A": [["Ti", 2.557, 4.289, 20.273], ["Ti", 5.302, 4.527, 21.086]]}}, "notes_on_the_results": {"doubts": ["The bicrystal in which it was searched was distorted even in its grains' middles, so thicker grains may have another form.", "In PBEsol and LDA: the program warned of lost moment."]}, "run_times": ["r²SCAN relaxation between two leads, in our DFT code (114 atoms): 99 s on one H100.", "r²SCAN transmission in our DFT code (162 atoms): 343 s on one H100.", "PBEsol transmission in our DFT code (162 atoms): 430 s on one H100.", "LDA transmission in our DFT code (162 atoms): 491 s on one H100."]}